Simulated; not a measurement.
{"formula": "CuInTe2", "space_group": "I-42d", "property": "surface energy and band edges", "of": {"face": "(1 0 1)", "terminations": ["Cu, with Te at 0.69 Å beneath it as cut", "Te, with In at 0.88 Å beneath it as cut"]}, "method": {"name": "r²SCAN+rVV10 on a slab, with HSE06 for the band edges that are marked so", "program": "dft", "known_error": "In our tests on ten faces, ionisation energies were on average 0.4 eV off in HSE06 and 0.8 in r²SCAN, and up to 1.1 and 1.7 too low (MgO), and seven faces' affinities 0.3 and 0.4 eV off on average, and up to 0.9 and 1.2; the surface energy is untested."}, "notes": ["The cut breaks 7.0 Cu–Te (2.57 Å) and 2.3 In–Te (2.81 Å) bonds per nm², for the two new faces together.", "The slab's two sides differ, so its energy and stress are their means, and any pair of numbers is in the order of the terminations.", "The slab is bare and stoichiometric. A learned potential (PET-OMat) chose its cut and starting positions, from which r²SCAN+rVV10 relaxed it, with its middle held. A reconstruction may have been missed.", "The remaining notes are on the crystal's structure and ground state.", "The ground state's two gaps alone don't show whether spin–orbit coupling has inverted the bands.", "r²SCAN+rVV10 puts Cu's and Ag's filled d levels too high, so such a compound's gap is typically 0.6 to 1.1 eV too narrow, and can close.", "With spin–orbit coupling a gap in r²SCAN+rVV10 is usually too narrow, unless the bands are inverted, so it needn't be nearer the real one than the gap without."], "caution": "Some of these results are doubtful; see the notes after them.", "values": {"mean_surface_energy_J_per_m2": 0.53, "ionisation_energy_eV": [4.81, 4.84], "electron_affinity_eV": [4.35, 4.38], "ionisation_energy_hse06_eV": [5.17, 5.18], "electron_affinity_hse06_eV": [4.15, 4.16], "mean_tensile_surface_stress_averaged_over_directions_N_per_m": 0.2, "outer_atoms_move_out_from_slab_middle_A": [{"Cu": -1.12}, {"Te": -0.04}]}, "structure": {"cell": {"a": 6.199, "c": 12.415}, "sites": [["Cu", "4a", 0, 0, 0], ["In", "4b", 0, 0, 0.5], ["Te", "8d", 0.2156, 0.25, 0.125]], "relaxed_in": "r²SCAN+rVV10", "starting_structure": "a measured one from the Crystallography Open Database", "slab": {"atoms": 32, "thickness_A": 22.2, "surface_cell": {"a": 6.2, "b": 7.6, "gamma": 114.1}}}, "ground_state": {"method": "r²SCAN+rVV10", "program": "dft", "energy_above_hull_meV_per_atom": 0, "magnetic_order": "none"}, "notes_on_the_results": {"notes": ["Relaxing moves Cu atoms by up to 1.4 Å, so the values are of a face that has rearranged, and may no longer end as it was cut.", "The values leave out spin–orbit coupling, which takes the crystal's gap from 0.46 to 0.28 eV, and can move both band edges. If it inverts the bands, the real face may have states that cross the gap."]}, "run_times": {"this_property": ["The learned potential PET-OMat, first guess at the structure, which DFT may not use (8 atoms): 10 s on 4 vCPUs (AMD EPYC).", "The learned potential PET-OMat, screening and relaxations of candidate slabs, 3 runs (at most 128 atoms): from 64 s (1 face) to 3.2 min (13 faces) on 16 vCPUs, summing to 5.9 min.", "r²SCAN+rVV10 relaxation in a fixed cell, 6 runs (cell with vacuum): from 2.3 min (24 atoms, 12 k-points, 5 steps) to 16 min (64 atoms, 8 k-points, 5 steps) on 16 vCPUs, summing to 40 min.", "r²SCAN+rVV10 single point, 17 runs: from 27 s (8 atoms, 891 k-points) to 9.9 min (32 atoms, 81 k-points, cell with vacuum) on 16 vCPUs, summing to 52 min.", "r²SCAN+rVV10 single point, 3 runs (8 atoms): from 20 s (128 k-points) to 36 s (140 k-points) on 4 vCPUs (AMD EPYC), summing to 81 s.", "r²SCAN+rVV10 single point (64 atoms, 40 k-points, cell with vacuum): 18 min on 32 vCPUs (AMD EPYC).", "r²SCAN+rVV10 single point with band energies, 3 runs (cell with vacuum): from 4.7 min (40 atoms, 16 k-points, bands at 20 k-points) to 17 min (64 atoms, 15 k-points, bands at 17 k-points) on 16 vCPUs (AMD EPYC), summing to 27 min.", "r²SCAN+rVV10 single point with band energies (8 atoms, 75 k-points, bands at 1 k-point): 17 s on 4 vCPUs (AMD EPYC).", "HSE06 single point with band energies (8 atoms, 75 k-points, bands at 1 k-point): 1.8 min on 16 vCPUs (Intel Xeon).", "HSE06 single point, 2 runs (24 atoms, 9 k-points, cell with vacuum): 7.6 to 11 min each on 16 vCPUs (AMD EPYC).", "HSE06 single point (48 atoms, 6 k-points, cell with vacuum): 60 min on 32 vCPUs (Intel Xeon).", "Together these used 81 vCPU-hours.", "These runs were for 5 cuts of its faces together."]}}